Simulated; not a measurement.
{"formula": "Pd8GaSb2", "space_group": "C2/m", "property": "Bader charges", "method": {"name": "r²SCAN, with Bader's analysis of the density", "program": "our DFT code", "known_error": "In our tests on over 100 crystals, our DFT code's and VASP's mean charges of an element differed by 0.01 e in the median, and by about 0.3 e at most, in perchlorates, where our DFT code's match a calculation with all the electrons."}, "notes": ["Sites are numbered by element in the order of the structure's list, and are given only where an element's atoms differ by 0.05 e or more.", "A Bader charge is not an oxidation state: in a salt it's usually smaller, and in an alloy it also counts how the atoms share the space.", "Our own script averages the atoms' charges, and gives any maximum of the density on a bond between two like atoms of a non-metal or metalloid to those atoms.", "Electrons between the atoms, as in an electride, count as an atom's unless the density has a maximum there.", "The values leave out spin–orbit coupling."], "values": {"mean_charges_e": {"Pd": -0.24, "Ga": 0.66, "Sb": 0.63}, "charges_of_unlike_sites_e": {"Pd1": -0.26, "Pd2": -0.26, "Pd3": -0.17, "Pd4": -0.28}, "mean_basin_volumes_Å3": {"Pd": 16.7, "Ga": 11.7, "Sb": 17.1}}, "structure": {"cell": {"a": 14.265, "b": 4.268, "c": 6.418, "beta": 113.1}, "sites": [["Pd", "4i", 0.0893, 0, 0.4343], ["Pd", "4i", 0.1672, 0, 0.9377], ["Pd", "4i", 0.3156, 0, 0.7375], ["Pd", "4i", 0.474, 0, 0.1953], ["Ga", "2a", 0, 0, 0], ["Sb", "4i", 0.323, 0, 0.3297]], "relaxed_in": "r²SCAN", "starting_structure": "a calculated one from the Alexandria database"}, "ground_state": {"method": "r²SCAN", "program": "our DFT code", "energy_above_hull_meV_per_atom": 37, "magnetic_order": "none"}, "run_times": {"this_property": ["Our DFT code, r²SCAN single point with Bader charges (11 atoms, 512 k-points): 39 s on 16 vCPUs (Intel Xeon)."]}}